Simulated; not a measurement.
{"material": "Pt₂Ge on 3C-SiC(110)", "family": "contacts to silicon carbide", "design": {"semiconductor": "3C-SiC", "face": "(110)", "contact": "Pt2Ge"}, "name": "Pt₂Ge on 3C-SiC(110)", "semiconductor": "3C-SiC", "semiconductor_face": "(110)", "contact": "Pt2Ge", "contact_structure": "Fe₂P type", "contact_space_group": "P-62m", "spin": "none, so any magnetic order is left out", "terminating_element": null, "segregated_element": null, "method": "Periodic cells of alternating semiconductor and contact, each with two interfaces and its own orientation of the contact, which takes the strain. The learned potential PET-MAD chose each cell's endings and arrangement. Our DFT code then relaxed all but the semiconductor's middle in r²SCAN (PAW, 480 eV). A barrier joins r²SCAN's Fermi level to the bulk's HSE06 band edges through the electrostatic potential in that middle, with spin–orbit coupling in the valence edge. It and the interface energy are means of the cell's two interfaces. The interface energy is against the bulk semiconductor and the strained contact, whose strain energy is the learned potential's, at the chemical potentials given, which are in the middle of any range that is left free, and against the pure element for any added atoms. That with no reservoir has each cell at the potentials that favour it least, of those that the two crystals allow. A relaxation has settled once its forces are under 0.12 eV/Å and the next step promises under 0.03 eV, or once they are under 0.35 eV/Å and two steps have gained under 0.03 eV.", "check_against_measurements": {"summary": "This method failed its comparison with measurements on such contacts. Against 8 published barriers of cleanly laid or reacted contacts on bare 6H-SiC, it was 0.39 eV off (root mean square), and 0.18 eV too high on average. Seven more, on oxygen-covered 3C-SiC, were 0.71 eV too low. Over all 15, the difference between two contacts was 0.51 eV off, which is worse than the 0.41 eV of predicting none, and had the right sign in only 12 of 23 pairs that differ by 0.2 eV or more. Most compounds, and interface energies, are unchecked. The calculated gaps are 0.11 to 0.14 eV under the measured ones in Hara's thesis (Kyoto University). So these values are this method's, and aren't known to be a real contact's.", "properties": {}}, "notes": ["every interface is clean and at 0 K; the search lets the outer 3 to 4 Å of each crystal mix, which for a reactive metal can take up most or all of the contact, as that may be only 11 Å thick", "the search is short and can miss the lowest arrangement, and the barriers have no image lowering or band bending", "the k-mesh is shifted to leave out the zone's centre, so states at a band's very edge aren't sampled; a negative barrier means that the Fermi level lies in the band, and its size is rough", "VASP supplied the band edges' small steps from the k-mesh to the true extrema, and the spin–orbit shift"], "caution": "Some of these results are doubtful; see the notes after them.", "electron_barrier_eV": 0.58, "hole_barrier_eV": 1.65, "hse06_band_gap_eV": 2.22, "interface_energy_J_per_m2": 1.09, "interface_energy_with_no_reservoir_J_per_m2": 1.25, "values_are": "means over the cells", "cells_without_a_result": 0, "barrier_standard_error_eV": 0.19, "barrier_standard_error_is": "from the 0.27 eV by which such a contact's cells usually scatter", "chemical_potentials_against_the_elements_eV": {"Si": -0.36, "C": -0.36, "Pt": -0.27, "Ge": -0.54}, "cells": [{"contact_face": "(10-10)", "contact_strains_percent": [-0.8, -6.0], "area_angstrom2": 67.0, "formula": "C66Ge21Pt41Si71", "electron_barrier_eV": 0.56, "hole_barrier_eV": 1.66, "interface_energy_J_per_m2": 0.92, "rough_electron_barriers_at_the_semiconductors_upper_and_lower_faces_from_the_field_in_its_middle_eV": [0.34, 0.78], "k_mesh": [4, 4, 1], "largest_force_eV_per_angstrom": 0.045, "relaxation_settled": true, "thickest_mixed_layer_angstrom": 2.2, "contact_atoms": 62, "contact_atoms_over_3.6_angstrom_from_the_semiconductors": 39, "structure_from_the_learned_potential": {"lattice_angstrom": [[-6.157, 4.354, 0.0], [-3.079, -8.707, 0.0], [-0.176, -1.293, 36.889]], "species": ["Pt", "Ge", "Pt", "Ge", "Pt", "Pt", "Pt", "Ge", "Ge", "Ge", "Pt", "Si", "Pt", "Pt", "Ge", "Pt", "Pt", "Pt", "Pt", "Si", "Si", "Si", "Si", "C", "Si", "C", "C", "Si", "Si", "C", "C", "C", "Si", "Si", "Si", "C", "C", "C", "C", "Si", "Si", "C", "Si", "Si", "C", "C", "Si", "Si", "C", "Si", "C", "Si", "C", "Si", "C", "Si", "C", "Si", "C", "Si", "C", "Si", "C", "Si", "C", "Si", "C", "Si", "C", "Si", "C", "Si", "C", "Si", "C", "Si", "C", "Si", "C", "Si", "C", "Si", "C", "Si", "C", "Si", "C", "Si", "C", "Si", "C", "Si", "C", "Si", "C", "Si", "C", "Si", "C", "Si", "C", "Si", "C", "Si", "C", "Si", "C", "Si", "C", "Si", "C", "Si", "C", "Si", "C", "Si", "C", "Si", "C", "Si", "C", "Si", "C", "Si", "C", "Si", "C", "Si", "Si", "Si", "Si", "C", "C", "Si", "C", "C", "C", "C", "C", "C", "Si", "Si", "C", "C", "Si", "Si", "Si", "C", "C", "Si", "Si", "C", "Si", "Si", "Si", "Pt", "Pt", "Ge", "Ge", "Ge", "Pt", "Pt", "Pt", "Pt", "Pt", "Pt", "Pt", "Pt", "Ge", "Pt", "Ge", "Ge", "Pt", "Pt", "Pt", "Pt", "Pt", "Pt", "Ge", "Ge", "Ge", "Pt", "Pt", "Pt", "Ge", "Ge", "Ge", "Pt", "Pt", "Pt", "Pt", "Pt", "Pt", "Ge", "Ge", "Ge", "Pt", "Pt", "Pt"], "cartesian_positions_angstrom": [[-7.143, -0.23, -14.904], [-5.863, -2.375, -14.927], [-3.702, -6.258, -14.782], [-8.364, -4.044, -14.534], [-3.663, -3.513, -14.28], [-4.666, 0.998, -14.112], [-1.457, 0.118, -13.487], [-6.099, 2.568, -12.912], [-5.741, -6.36, -13.366], [-3.627, -1.176, -13.295], [-6.33, -3.904, -12.985], [-1.798, -3.858, -12.78], [-6.035, -0.925, -12.3], [-3.552, -5.321, -12.101], [-7.826, -2.418, -11.672], [-1.97, -1.798, -11.522], [-4.163, 2.594, -11.398], [-4.63, -7.58, -10.806], [-4.646, -2.93, -10.719], [-5.976, 4.103, -10.076], [-6.287, -4.431, -10.043], [-6.152, 0.057, -10.116], [-3.214, -0.229, -10.006], [-4.587, 1.044, -9.982], [-3.014, -4.368, -10.003], [-1.544, -3.244, -9.97], [-7.74, -3.286, -9.905], [-4.617, -6.545, -8.591], [-4.645, -2.123, -8.488], [-6.187, -1.049, -8.507], [-6.146, -5.451, -8.458], [-3.093, -5.434, -8.475], [-4.587, 2.118, -8.448], [-7.71, -2.156, -8.454], [-1.537, -2.198, -8.439], [-6.135, 3.201, -8.449], [-3.072, -1.108, -8.381], [-4.609, -7.619, -6.982], [-4.631, -3.259, -6.959], [-6.156, -4.355, -6.934], [-9.228, -4.357, -6.948], [-7.694, -3.262, -6.928], [-3.09, -4.347, -6.932], [-6.161, 0.002, -6.93], [-4.612, 1.074, -6.896], [-1.544, -3.276, -6.904], [-3.071, 0.006, -6.901], [-4.619, -2.174, -5.394], [-6.154, -5.442, -5.392], [-4.619, 2.182, -5.38], [-6.158, -1.093, -5.393], [-1.538, -2.177, -5.379], [-3.081, -5.441, -5.394], [-4.615, -6.533, -5.411], [-3.075, -1.09, -5.374], [-7.697, -2.178, -5.387], [-6.159, 3.271, -5.393], [-3.079, 0.0, -3.848], [-4.618, -3.265, -3.848], [-6.157, -4.354, -3.848], [-4.618, 1.088, -3.848], [0.0, 0.0, -3.848], [-1.539, -3.265, -3.848], [-3.079, -4.354, -3.848], [-1.539, 1.088, -3.848], [-6.157, 0.0, -3.848], [-7.696, -3.265, -3.848], [-4.618, -6.531, -2.309], [-3.079, -1.088, -2.309], [-4.618, -2.177, -2.309], [-6.157, -5.442, -2.309], [-7.696, -2.177, -2.309], [-6.157, 3.265, -2.309], [-1.539, -2.177, -2.309], [-3.079, -5.442, -2.309], [-4.618, 2.177, -2.309], [-6.157, -1.088, -2.309], [-3.079, -4.354, -0.77], [-1.539, 1.088, -0.77], [-3.079, 0.0, -0.77], [-4.618, -3.265, -0.77], [-6.157, 0.0, -0.77], [-7.696, -3.265, -0.77], [0.0, 0.0, -0.77], [-1.539, -3.265, -0.77], [-6.157, -4.354, -0.77], [-4.618, 1.088, -0.77], [-1.539, -2.177, 0.77], [-3.079, -5.442, 0.77], [-4.618, -6.531, 0.77], [-3.079, -1.088, 0.77], [-4.618, 2.177, 0.77], [-6.157, -1.088, 0.77], [-7.696, -2.177, 0.77], [-6.157, 3.265, 0.77], [-4.618, -2.177, 0.77], [-6.157, -5.442, 0.77], [0.0, 0.0, 2.309], [-1.539, -3.265, 2.309], [-3.079, -4.354, 2.309], [-1.539, 1.088, 2.309], [-6.157, -4.354, 2.309], [-4.618, 1.088, 2.309], [-6.157, 0.0, 2.309], [-7.696, -3.265, 2.309], [-3.079, 0.0, 2.309], [-4.618, -3.265, 2.309], [-7.696, -2.177, 3.848], [-6.157, 3.265, 3.848], [-1.539, -2.177, 3.848], [-3.079, -5.442, 3.848], [-4.618, -2.177, 3.848], [-6.157, -5.442, 3.848], [-4.618, 2.177, 3.848], [-6.157, -1.088, 3.848], [-4.618, -6.531, 3.848], [-3.079, -1.088, 3.848], [-6.156, -0.001, 5.389], [-7.696, -3.271, 5.386], [0.001, -0.002, 5.393], [-1.539, -3.267, 5.389], [-3.078, -0.001, 5.385], [-4.621, -3.27, 5.386], [-6.159, -4.358, 5.392], [-4.618, 1.091, 5.398], [-3.08, -4.355, 5.381], [-1.54, 1.086, 5.391], [-7.693, -2.175, 6.914], [-4.614, -2.181, 6.918], [-1.539, -2.178, 6.925], [-4.621, -6.53, 6.926], [-3.08, -5.448, 6.915], [-3.077, -1.092, 6.924], [-4.623, 2.178, 6.942], [-6.153, -1.09, 6.932], [-6.161, -5.45, 6.954], [-6.159, 3.263, 6.956], [-7.686, -3.26, 8.438], [-4.598, -3.28, 8.447], [-1.536, -3.287, 8.451], [-3.087, -0.019, 8.467], [-3.068, -4.373, 8.453], [-4.629, 1.056, 8.472], [-4.64, -7.624, 8.462], [-6.148, -4.329, 8.48], [-6.172, -0.026, 8.489], [-3.075, -8.675, 8.485], [-3.153, -1.145, 9.946], [-2.996, -5.497, 9.935], [-1.639, -2.224, 9.971], [-4.663, -2.22, 9.996], [-6.172, -1.129, 10.0], [-4.488, -6.592, 10.02], [-4.605, 2.023, 10.039], [-7.669, -2.256, 10.038], [-6.145, -5.141, 10.67], [-6.141, 3.564, 10.656], [-2.867, -0.366, 11.755], [-3.132, -4.616, 11.7], [-6.135, -0.327, 11.834], [-4.936, -3.146, 12.145], [-7.723, -3.325, 12.15], [-4.261, -7.464, 12.15], [-4.508, 1.39, 12.264], [-1.525, -2.866, 12.213], [-3.52, -1.273, 13.912], [-6.367, -1.609, 13.87], [-2.953, -5.785, 13.852], [-7.136, -5.171, 13.826], [-2.741, 1.535, 14.391], [-4.06, -3.652, 14.566], [-1.002, -2.209, 14.488], [-5.554, -4.838, 16.093], [-2.246, -3.362, 16.29], [-5.208, 2.526, 15.854], [-7.898, -3.41, 15.483], [-4.855, -2.046, 16.378], [-1.744, -0.567, 16.151], [-4.003, -6.886, 16.078], [-7.19, -1.085, 16.162], [-4.061, 0.3, 16.156], [-3.364, 1.989, 18.029], [-3.389, -5.231, 17.902], [-5.959, 0.554, 17.831], [-7.557, -4.522, 17.829], [-4.606, -3.199, 18.604], [-1.257, -1.894, 18.264], [-3.762, -8.029, 18.38], [-6.918, -2.122, 18.443], [-3.566, -0.836, 18.666], [-5.273, -5.185, 20.091], [-1.708, -3.902, 19.928], [-4.932, 1.742, 20.586], [-2.61, 0.991, 20.248], [-2.929, -6.106, 20.205], [-5.579, -0.604, 20.306], [-1.36, -1.179, 20.598], [-7.888, -4.019, 20.302], [-3.907, -2.489, 20.985]]}, "structure_relaxed_in_r2scan": {"lattice_angstrom": [[-6.157, 4.354, 0.0], [-3.079, -8.707, 0.0], [-0.09, -1.241, 36.876]], "species": ["Pt", "Ge", "Pt", "Ge", "Pt", "Pt", "Pt", "Ge", "Ge", "Ge", "Pt", "Si", "Pt", "Pt", "Ge", "Pt", "Pt", "Pt", "Pt", "Si", "Si", "Si", "Si", "C", "Si", "C", "C", "Si", "Si", "C", "C", "C", "Si", "Si", "Si", "C", "C", "C", "C", "Si", "Si", "C", "Si", "Si", "C", "C", "Si", "Si", "C", "Si", "C", "Si", "C", "Si", "C", "Si", "C", "Si", "C", "Si", "C", "Si", "C", "Si", "C", "Si", "C", "Si", "C", "Si", "C", "Si", "C", "Si", "C", "Si", "C", "Si", "C", "Si", "C", "Si", "C", "Si", "C", "Si", "C", "Si", "C", "Si", "C", "Si", "C", "Si", "C", "Si", "C", "Si", "C", "Si", "C", "Si", "C", "Si", "C", "Si", "C", "Si", "C", "Si", "C", "Si", "C", "Si", "C", "Si", "C", "Si", "C", "Si", "C", "Si", "C", "Si", "C", "Si", "C", "Si", "Si", "Si", "Si", "C", "C", "Si", "C", "C", "C", "C", "C", "C", "Si", "Si", "C", "C", "Si", "Si", "Si", "C", "C", "Si", "Si", "C", "Si", "Si", "Si", "Pt", "Pt", "Ge", "Ge", "Ge", "Pt", "Pt", "Pt", "Pt", "Pt", "Pt", "Pt", "Pt", "Ge", "Pt", "Ge", "Ge", "Pt", "Pt", "Pt", "Pt", "Pt", "Pt", "Ge", "Ge", "Ge", "Pt", "Pt", "Pt", "Ge", "Ge", "Ge", "Pt", "Pt", "Pt", "Pt", "Pt", "Pt", "Ge", "Ge", "Ge", "Pt", "Pt", "Pt"], "cartesian_positions_angstrom": [[-7.06, -0.302, -15.0], [-5.838, -2.439, -14.924], [-3.72, -6.294, -14.785], [-8.328, -4.006, -14.414], [-3.552, -3.521, -14.454], [-4.727, 1.063, -14.092], [-1.446, 0.097, -13.47], [-6.105, 2.61, -12.788], [-5.756, -6.376, -13.393], [-3.636, -1.147, -13.354], [-6.225, -3.913, -12.941], [-1.777, -3.915, -12.889], [-6.004, -0.914, -12.32], [-3.553, -5.322, -12.144], [-7.79, -2.389, -11.665], [-2.04, -1.858, -11.561], [-4.115, 2.572, -11.403], [-4.645, -7.542, -10.775], [-4.659, -2.931, -10.696], [-6.003, 4.149, -10.056], [-6.291, -4.438, -10.034], [-6.163, 0.05, -10.122], [-3.198, -0.23, -10.004], [-4.584, 1.023, -9.969], [-3.033, -4.374, -10.015], [-1.565, -3.248, -9.976], [-7.734, -3.278, -9.906], [-4.622, -6.541, -8.556], [-4.642, -2.131, -8.48], [-6.187, -1.045, -8.505], [-6.152, -5.449, -8.448], [-3.097, -5.435, -8.476], [-4.59, 2.121, -8.455], [-7.709, -2.15, -8.448], [-1.543, -2.202, -8.441], [-6.14, 3.204, -8.457], [-3.066, -1.109, -8.381], [-4.61, -7.621, -6.972], [-4.63, -3.258, -6.95], [-6.157, -4.351, -6.926], [-9.23, -4.359, -6.947], [-7.698, -3.26, -6.923], [-3.09, -4.345, -6.932], [-6.163, 0.008, -6.932], [-4.612, 1.077, -6.898], [-1.544, -3.272, -6.901], [-3.07, 0.005, -6.9], [-4.619, -2.172, -5.395], [-6.156, -5.443, -5.387], [-4.62, 2.179, -5.383], [-6.159, -1.091, -5.392], [-1.538, -2.176, -5.38], [-3.084, -5.44, -5.392], [-4.616, -6.533, -5.41], [-3.075, -1.09, -5.371], [-7.699, -2.176, -5.387], [-6.158, 3.269, -5.391], [-3.079, 0.0, -3.848], [-4.618, -3.265, -3.848], [-6.157, -4.354, -3.848], [-4.618, 1.088, -3.848], [0.0, 0.0, -3.848], [-1.539, -3.265, -3.848], [-3.079, -4.354, -3.848], [-1.539, 1.088, -3.848], [-6.157, 0.0, -3.848], [-7.696, -3.265, -3.848], [-4.618, -6.531, -2.309], [-3.079, -1.088, -2.309], [-4.618, -2.177, -2.309], [-6.157, -5.442, -2.309], [-7.696, -2.177, -2.309], [-6.157, 3.265, -2.309], [-1.539, -2.177, -2.309], [-3.079, -5.442, -2.309], [-4.618, 2.177, -2.309], [-6.157, -1.088, -2.309], [-3.079, -4.354, -0.77], [-1.539, 1.088, -0.77], [-3.079, 0.0, -0.77], [-4.618, -3.265, -0.77], [-6.157, 0.0, -0.77], [-7.696, -3.265, -0.77], [0.0, 0.0, -0.77], [-1.539, -3.265, -0.77], [-6.157, -4.354, -0.77], [-4.618, 1.088, -0.77], [-1.539, -2.177, 0.77], [-3.079, -5.442, 0.77], [-4.618, -6.531, 0.77], [-3.079, -1.088, 0.77], [-4.618, 2.177, 0.77], [-6.157, -1.088, 0.77], [-7.696, -2.177, 0.77], [-6.157, 3.265, 0.77], [-4.618, -2.177, 0.77], [-6.157, -5.442, 0.77], [0.0, 0.0, 2.309], [-1.539, -3.265, 2.309], [-3.079, -4.354, 2.309], [-1.539, 1.088, 2.309], [-6.157, -4.354, 2.309], [-4.618, 1.088, 2.309], [-6.157, 0.0, 2.309], [-7.696, -3.265, 2.309], [-3.079, 0.0, 2.309], [-4.618, -3.265, 2.309], [-7.696, -2.177, 3.848], [-6.157, 3.265, 3.848], [-1.539, -2.177, 3.848], [-3.079, -5.442, 3.848], [-4.618, -2.177, 3.848], [-6.157, -5.442, 3.848], [-4.618, 2.177, 3.848], [-6.157, -1.088, 3.848], [-4.618, -6.531, 3.848], [-3.079, -1.088, 3.848], [-6.159, 0.001, 5.389], [-7.699, -3.27, 5.384], [-0.002, -0.003, 5.392], [-1.542, -3.266, 5.393], [-3.081, -0.001, 5.387], [-4.623, -3.269, 5.385], [-6.162, -4.356, 5.393], [-4.62, 1.09, 5.399], [-3.082, -4.355, 5.381], [-1.542, 1.085, 5.39], [-7.699, -2.174, 6.912], [-4.619, -2.177, 6.917], [-1.546, -2.179, 6.934], [-4.63, -6.532, 6.925], [-3.085, -5.451, 6.908], [-3.083, -1.092, 6.924], [-4.627, 2.176, 6.945], [-6.16, -1.09, 6.927], [-6.166, -5.451, 6.949], [-6.165, 3.258, 6.945], [-7.695, -3.269, 8.432], [-4.609, -3.28, 8.438], [-1.55, -3.28, 8.472], [-3.097, -0.022, 8.47], [-3.08, -4.373, 8.443], [-4.637, 1.056, 8.482], [-4.65, -7.63, 8.456], [-6.154, -4.333, 8.47], [-6.184, -0.022, 8.482], [-3.086, -8.682, 8.462], [-3.169, -1.147, 9.962], [-3.024, -5.504, 9.915], [-1.653, -2.22, 10.011], [-4.683, -2.231, 9.994], [-6.192, -1.139, 9.984], [-4.498, -6.626, 10.034], [-4.623, 2.032, 10.047], [-7.693, -2.264, 10.035], [-6.143, -5.14, 10.656], [-6.154, 3.588, 10.629], [-2.966, -0.334, 11.773], [-3.173, -4.58, 11.636], [-6.16, -0.341, 11.801], [-4.972, -3.126, 12.124], [-7.736, -3.335, 12.14], [-4.258, -7.522, 12.15], [-4.615, 1.425, 12.279], [-1.548, -2.898, 12.257], [-3.535, -1.347, 13.902], [-6.374, -1.597, 13.85], [-2.924, -5.778, 13.727], [-7.105, -5.199, 13.859], [-2.768, 1.434, 14.345], [-3.958, -3.71, 14.615], [-0.948, -2.144, 14.482], [-5.566, -4.891, 16.024], [-2.144, -3.375, 16.282], [-5.195, 2.565, 15.903], [-7.943, -3.386, 15.429], [-4.852, -2.086, 16.354], [-1.774, -0.572, 16.18], [-4.038, -6.913, 16.045], [-7.203, -1.134, 16.187], [-4.097, 0.294, 16.15], [-3.374, 2.013, 18.08], [-3.341, -5.232, 17.864], [-5.919, 0.59, 17.871], [-7.501, -4.466, 17.831], [-4.492, -3.152, 18.572], [-1.227, -1.872, 18.26], [-3.726, -8.003, 18.354], [-6.839, -2.088, 18.48], [-3.518, -0.787, 18.625], [-5.257, -5.083, 19.987], [-1.712, -3.848, 19.951], [-4.798, 1.92, 20.663], [-2.549, 0.995, 20.257], [-2.916, -6.08, 20.175], [-5.509, -0.393, 20.29], [-1.261, -1.159, 20.574], [-7.838, -3.958, 20.305], [-3.862, -2.364, 20.941]]}}, {"contact_face": "(10-10)", "contact_strains_percent": [-0.8, -6.0], "area_angstrom2": 67.0, "formula": "C63Ge24Pt48Si65", "electron_barrier_eV": 0.59, "hole_barrier_eV": 1.63, "interface_energy_J_per_m2": 1.25, "k_mesh": [4, 4, 1], "largest_force_eV_per_angstrom": 0.077, "relaxation_settled": true, "thickest_mixed_layer_angstrom": 0.0, "contact_atoms": 72, "contact_atoms_over_3.6_angstrom_from_the_semiconductors": 52, "structure_from_the_learned_potential": {"lattice_angstrom": [[-6.157, 4.354, 0.0], [-3.079, -8.707, 0.0], [0.946, -2.337, 37.318]], "species": ["Ge", "Ge", "Pt", "Ge", "Pt", "Pt", "Pt", "Pt", "Pt", "Pt", "Pt", "Pt", "Pt", "Pt", "Ge", "Ge", "Ge", "Pt", "Si", "Si", "Si", "C", "Si", "C", "Si", "C", "C", "Si", "Si", "C", "C", "Si", "C", "C", "Si", "C", "Si", "Si", "C", "Si", "C", "Si", "C", "Si", "C", "Si", "C", "Si", "C", "Si", "C", "Si", "C", "Si", "C", "Si", "C", "Si", "C", "Si", "C", "Si", "C", "Si", "C", "Si", "C", "Si", "C", "Si", "C", "Si", "C", "Si", "C", "Si", "C", "Si", "C", "Si", "C", "Si", "C", "Si", "C", "Si", "C", "Si", "C", "Si", "C", "Si", "C", "Si", "C", "Si", "C", "Si", "C", "Si", "C", "Si", "C", "Si", "C", "Si", "C", "Si", "C", "Si", "C", "Si", "C", "Si", "C", "Si", "C", "C", "Si", "Si", "Si", "Si", "C", "C", "C", "Si", "C", "Si", "C", "C", "C", "C", "Si", "Si", "C", "Si", "Si", "C", "Si", "C", "Si", "C", "C", "Si", "Si", "Si", "Pt", "Ge", "Ge", "Ge", "Pt", "Pt", "Pt", "Pt", "Pt", "Pt", "Pt", "Pt", "Pt", "Pt", "Ge", "Ge", "Pt", "Ge", "Pt", "Pt", "Pt", "Pt", "Pt", "Pt", "Ge", "Ge", "Ge", "Pt", "Pt", "Pt", "Ge", "Ge", "Ge", "Pt", "Pt", "Pt", "Pt", "Pt", "Pt", "Ge", "Ge", "Ge", "Pt", "Pt", "Pt", "Pt", "Pt", "Pt", "Pt", "Pt", "Pt", "Ge", "Ge", "Ge"], "cartesian_positions_angstrom": [[-5.054, -7.342, -13.193], [-5.341, 1.054, -13.156], [-3.228, -3.706, -12.908], [-2.017, -5.882, -12.631], [-5.946, -4.997, -12.715], [-5.798, -1.109, -12.172], [-2.227, -1.041, -12.407], [-5.598, 3.34, -12.397], [-7.446, -3.025, -10.706], [-4.975, -7.278, -10.687], [-4.338, -2.76, -10.66], [-1.45, -3.141, -10.568], [-4.91, 1.233, -10.588], [-3.161, -5.157, -10.507], [-5.769, -4.748, -10.239], [-6.217, 4.234, -10.182], [-3.314, -0.496, -10.205], [-6.148, -0.815, -9.189], [-7.791, -2.226, -8.484], [-1.492, -2.199, -8.469], [-4.629, 2.205, -8.486], [-6.158, 3.291, -8.431], [-4.676, -6.575, -8.401], [-3.153, -5.553, -8.408], [-4.496, -2.208, -8.41], [-6.161, -5.456, -8.403], [-3.007, -1.128, -8.358], [-3.073, -4.379, -6.96], [-6.151, 0.034, -6.989], [-7.69, -3.275, -6.931], [-4.604, 1.107, -6.934], [-6.161, -4.347, -6.924], [-1.547, -3.276, -6.927], [-4.617, -3.29, -6.92], [-3.083, -8.699, -6.91], [-1.547, 1.06, -6.882], [-3.076, 0.006, -6.901], [-4.617, -2.175, -5.386], [-6.156, -5.438, -5.385], [-4.617, 2.18, -5.386], [-6.152, -1.082, -5.425], [-1.542, -2.183, -5.388], [-3.077, -5.442, -5.393], [-4.618, -6.525, -5.375], [-3.082, -1.095, -5.376], [-7.693, -2.168, -5.395], [-6.158, 3.263, -5.386], [-3.079, 0.0, -3.848], [-4.618, -3.265, -3.848], [-6.157, -4.354, -3.848], [-4.618, 1.088, -3.848], [0.0, 0.0, -3.848], [-1.539, -3.265, -3.848], [-3.079, -4.354, -3.848], [-1.539, 1.088, -3.848], [-6.157, 0.0, -3.848], [-7.696, -3.265, -3.848], [-4.618, -6.531, -2.309], [-3.079, -1.088, -2.309], [-4.618, -2.177, -2.309], [-6.157, -5.442, -2.309], [-7.696, -2.177, -2.309], [-6.157, 3.265, -2.309], [-1.539, -2.177, -2.309], [-3.079, -5.442, -2.309], [-4.618, 2.177, -2.309], [-6.157, -1.088, -2.309], [-3.079, -4.354, -0.77], [-1.539, 1.088, -0.77], [-3.079, 0.0, -0.77], [-4.618, -3.265, -0.77], [-6.157, 0.0, -0.77], [-7.696, -3.265, -0.77], [0.0, 0.0, -0.77], [-1.539, -3.265, -0.77], [-6.157, -4.354, -0.77], [-4.618, 1.088, -0.77], [-1.539, -2.177, 0.77], [-3.079, -5.442, 0.77], [-4.618, -6.531, 0.77], [-3.079, -1.088, 0.77], [-4.618, 2.177, 0.77], [-6.157, -1.088, 0.77], [-7.696, -2.177, 0.77], [-6.157, 3.265, 0.77], [-4.618, -2.177, 0.77], [-6.157, -5.442, 0.77], [0.0, 0.0, 2.309], [-1.539, -3.265, 2.309], [-3.079, -4.354, 2.309], [-1.539, 1.088, 2.309], [-6.157, -4.354, 2.309], [-4.618, 1.088, 2.309], [-6.157, 0.0, 2.309], [-7.696, -3.265, 2.309], [-3.079, 0.0, 2.309], [-4.618, -3.265, 2.309], [-7.696, -2.177, 3.848], [-6.157, 3.265, 3.848], [-1.539, -2.177, 3.848], [-3.079, -5.442, 3.848], [-4.618, -2.177, 3.848], [-6.157, -5.442, 3.848], [-4.618, 2.177, 3.848], [-6.157, -1.088, 3.848], [-4.618, -6.531, 3.848], [-3.079, -1.088, 3.848], [-6.156, -0.004, 5.402], [-7.695, -3.257, 5.397], [0.002, -0.0, 5.39], [-1.538, -3.27, 5.39], [-3.08, 0.001, 5.379], [-4.62, -3.268, 5.388], [-6.16, -4.351, 5.384], [-4.62, 1.087, 5.39], [-3.078, -4.356, 5.394], [-1.538, 1.086, 5.38], [-3.085, -1.094, 6.905], [-1.546, -2.183, 6.928], [-4.614, 2.183, 6.926], [-4.616, -6.528, 6.914], [-4.616, -2.179, 6.925], [-6.159, 3.258, 6.928], [-6.154, -5.44, 6.918], [-3.077, -5.442, 6.942], [-7.695, -2.17, 6.946], [-6.151, -1.087, 6.972], [-3.076, 0.008, 8.425], [-4.624, -7.65, 8.42], [-1.547, -3.277, 8.47], [-4.621, -3.293, 8.458], [-4.602, 1.115, 8.48], [-3.084, -8.707, 8.461], [-6.159, -4.356, 8.461], [-7.691, -3.282, 8.473], [-3.076, -4.382, 8.517], [-6.149, 0.043, 8.518], [-3.015, -1.137, 9.866], [-4.507, -2.215, 9.952], [-6.161, 3.291, 9.994], [-1.495, -2.198, 10.014], [-3.151, -5.562, 9.97], [-6.15, -5.46, 9.948], [-4.672, -6.592, 9.95], [-4.632, 2.21, 10.037], [-7.788, -2.236, 10.032], [-6.147, -0.794, 10.706], [-3.402, -0.451, 11.663], [-5.71, -4.695, 11.733], [-6.202, 4.259, 11.758], [-1.542, -3.171, 12.102], [-3.151, -5.251, 12.102], [-4.271, -2.776, 12.203], [-4.987, 1.272, 12.174], [-4.999, -7.342, 12.214], [-7.434, -3.0, 12.239], [-6.8, -5.44, 13.759], [-2.962, -0.89, 14.095], [-5.843, -2.457, 14.375], [-6.476, 2.94, 13.79], [-2.103, -5.953, 14.352], [-5.362, 0.041, 14.425], [-3.097, -3.734, 14.516], [-5.273, -7.14, 14.671], [-7.618, -2.828, 16.453], [-1.305, 0.04, 16.418], [-4.413, -1.351, 16.574], [-3.971, -5.83, 16.292], [-4.159, 1.427, 16.148], [-7.017, -0.032, 16.288], [-5.199, -3.714, 16.417], [-5.181, 3.618, 15.844], [-2.062, -2.257, 16.267], [-3.197, -3.677, 18.039], [-6.45, -5.23, 17.962], [-6.206, 2.17, 17.982], [-8.023, -1.308, 18.435], [-1.935, 1.554, 18.387], [-4.999, 0.113, 18.475], [-5.804, -2.529, 18.816], [-8.841, -3.776, 18.728], [-2.695, -0.938, 18.804], [-4.441, -5.118, 20.214], [-4.207, 2.054, 20.245], [-7.597, 0.746, 20.27], [-3.78, -2.679, 20.442], [-6.77, -4.218, 20.551], [-6.58, 3.044, 20.319], [-5.083, -0.593, 20.827], [-7.954, -2.044, 20.773], [-1.619, 0.794, 20.748], [-3.486, -3.76, 22.742], [-6.057, -5.191, 22.852], [-6.048, 1.85, 22.479], [-6.089, -2.356, 22.832], [-8.698, -4.07, 22.67], [-2.729, -1.13, 22.382], [-7.286, -0.242, 22.606], [-3.818, -6.249, 22.458], [-3.648, 1.15, 22.54]]}, "structure_relaxed_in_r2scan": {"lattice_angstrom": [[-6.157, 4.354, 0.0], [-3.079, -8.707, 0.0], [0.946, -2.473, 37.291]], "species": ["Ge", "Ge", "Pt", "Ge", "Pt", "Pt", "Pt", "Pt", "Pt", "Pt", "Pt", "Pt", "Pt", "Pt", "Ge", "Ge", "Ge", "Pt", "Si", "Si", "Si", "C", "Si", "C", "Si", "C", "C", "Si", "Si", "C", "C", "Si", "C", "C", "Si", "C", "Si", "Si", "C", "Si", "C", "Si", "C", "Si", "C", "Si", "C", "Si", "C", "Si", "C", "Si", "C", "Si", "C", "Si", "C", "Si", "C", "Si", "C", "Si", "C", "Si", "C", "Si", "C", "Si", "C", "Si", "C", "Si", "C", "Si", "C", "Si", "C", "Si", "C", "Si", "C", "Si", "C", "Si", "C", "Si", "C", "Si", "C", "Si", "C", "Si", "C", "Si", "C", "Si", "C", "Si", "C", "Si", "C", "Si", "C", "Si", "C", "Si", "C", "Si", "C", "Si", "C", "Si", "C", "Si", "C", "Si", "C", "C", "Si", "Si", "Si", "Si", "C", "C", "C", "Si", "C", "Si", "C", "C", "C", "C", "Si", "Si", "C", "Si", "Si", "C", "Si", "C", "Si", "C", "C", "Si", "Si", "Si", "Pt", "Ge", "Ge", "Ge", "Pt", "Pt", "Pt", "Pt", "Pt", "Pt", "Pt", "Pt", "Pt", "Pt", "Ge", "Ge", "Pt", "Ge", "Pt", "Pt", "Pt", "Pt", "Pt", "Pt", "Ge", "Ge", "Ge", "Pt", "Pt", "Pt", "Ge", "Ge", "Ge", "Pt", "Pt", "Pt", "Pt", "Pt", "Pt", "Ge", "Ge", "Ge", "Pt", "Pt", "Pt", "Pt", "Pt", "Pt", "Pt", "Pt", "Pt", "Ge", "Ge", "Ge"], "cartesian_positions_angstrom": [[-4.99, -7.295, -13.165], [-5.219, 1.018, -13.157], [-3.205, -3.605, -12.926], [-2.022, -5.769, -12.636], [-5.894, -4.992, -12.728], [-5.817, -1.122, -12.175], [-2.126, -1.003, -12.377], [-5.485, 3.282, -12.331], [-7.472, -3.002, -10.728], [-4.914, -7.276, -10.693], [-4.371, -2.771, -10.674], [-1.453, -3.123, -10.563], [-4.914, 1.174, -10.564], [-3.151, -5.139, -10.479], [-5.806, -4.74, -10.225], [-6.199, 4.193, -10.168], [-3.268, -0.5, -10.207], [-6.161, -0.804, -9.157], [-7.801, -2.231, -8.485], [-1.501, -2.214, -8.456], [-4.633, 2.192, -8.49], [-6.168, 3.271, -8.414], [-4.677, -6.564, -8.422], [-3.148, -5.551, -8.389], [-4.516, -2.213, -8.423], [-6.173, -5.46, -8.406], [-3.012, -1.142, -8.363], [-3.08, -4.371, -6.95], [-6.155, 0.028, -6.965], [-7.698, -3.279, -6.93], [-4.605, 1.102, -6.928], [-6.169, -4.352, -6.92], [-1.551, -3.279, -6.914], [-4.626, -3.286, -6.922], [-3.09, -8.703, -6.905], [-1.553, 1.061, -6.896], [-3.08, 0.002, -6.902], [-4.621, -2.175, -5.386], [-6.157, -5.439, -5.38], [-4.615, 2.18, -5.386], [-6.154, -1.086, -5.415], [-1.548, -2.178, -5.384], [-3.081, -5.444, -5.389], [-4.62, -6.526, -5.383], [-3.087, -1.094, -5.374], [-7.696, -2.168, -5.396], [-6.159, 3.258, -5.379], [-3.079, 0.0, -3.848], [-4.618, -3.265, -3.848], [-6.157, -4.354, -3.848], [-4.618, 1.088, -3.848], [0.0, 0.0, -3.848], [-1.539, -3.265, -3.848], [-3.079, -4.354, -3.848], [-1.539, 1.088, -3.848], [-6.157, 0.0, -3.848], [-7.696, -3.265, -3.848], [-4.618, -6.531, -2.309], [-3.079, -1.088, -2.309], [-4.618, -2.177, -2.309], [-6.157, -5.442, -2.309], [-7.696, -2.177, -2.309], [-6.157, 3.265, -2.309], [-1.539, -2.177, -2.309], [-3.079, -5.442, -2.309], [-4.618, 2.177, -2.309], [-6.157, -1.088, -2.309], [-3.079, -4.354, -0.77], [-1.539, 1.088, -0.77], [-3.079, 0.0, -0.77], [-4.618, -3.265, -0.77], [-6.157, 0.0, -0.77], [-7.696, -3.265, -0.77], [0.0, 0.0, -0.77], [-1.539, -3.265, -0.77], [-6.157, -4.354, -0.77], [-4.618, 1.088, -0.77], [-1.539, -2.177, 0.77], [-3.079, -5.442, 0.77], [-4.618, -6.531, 0.77], [-3.079, -1.088, 0.77], [-4.618, 2.177, 0.77], [-6.157, -1.088, 0.77], [-7.696, -2.177, 0.77], [-6.157, 3.265, 0.77], [-4.618, -2.177, 0.77], [-6.157, -5.442, 0.77], [0.0, 0.0, 2.309], [-1.539, -3.265, 2.309], [-3.079, -4.354, 2.309], [-1.539, 1.088, 2.309], [-6.157, -4.354, 2.309], [-4.618, 1.088, 2.309], [-6.157, 0.0, 2.309], [-7.696, -3.265, 2.309], [-3.079, 0.0, 2.309], [-4.618, -3.265, 2.309], [-7.696, -2.177, 3.848], [-6.157, 3.265, 3.848], [-1.539, -2.177, 3.848], [-3.079, -5.442, 3.848], [-4.618, -2.177, 3.848], [-6.157, -5.442, 3.848], [-4.618, 2.177, 3.848], [-6.157, -1.088, 3.848], [-4.618, -6.531, 3.848], [-3.079, -1.088, 3.848], [-6.16, -0.001, 5.401], [-7.7, -3.258, 5.398], [-0.004, 0.002, 5.386], [-1.543, -3.269, 5.39], [-3.083, 0.002, 5.378], [-4.623, -3.264, 5.392], [-6.162, -4.349, 5.383], [-4.622, 1.088, 5.39], [-3.082, -4.355, 5.395], [-1.543, 1.09, 5.385], [-3.094, -1.09, 6.904], [-1.556, -2.176, 6.924], [-4.621, 2.188, 6.924], [-4.624, -6.523, 6.921], [-4.626, -2.174, 6.93], [-6.167, 3.261, 6.92], [-6.162, -5.436, 6.913], [-3.085, -5.44, 6.941], [-7.702, -2.167, 6.947], [-6.159, -1.082, 6.965], [-3.087, 0.018, 8.418], [-4.635, -7.64, 8.432], [-1.564, -3.269, 8.468], [-4.633, -3.283, 8.47], [-4.612, 1.117, 8.475], [-3.094, -8.701, 8.447], [-6.17, -4.355, 8.453], [-7.7, -3.28, 8.474], [-3.088, -4.372, 8.511], [-6.161, 0.047, 8.499], [-3.04, -1.118, 9.875], [-4.536, -2.202, 9.974], [-6.177, 3.275, 9.963], [-1.525, -2.191, 10.01], [-3.149, -5.556, 9.96], [-6.163, -5.452, 9.943], [-4.679, -6.576, 9.975], [-4.64, 2.211, 10.038], [-7.8, -2.244, 10.041], [-6.179, -0.768, 10.676], [-3.392, -0.346, 11.636], [-5.781, -4.619, 11.699], [-6.212, 4.22, 11.705], [-1.554, -3.108, 12.107], [-3.132, -5.204, 12.06], [-4.235, -2.779, 12.211], [-5.039, 1.283, 12.167], [-4.916, -7.327, 12.236], [-7.529, -2.988, 12.272], [-6.798, -5.494, 13.706], [-2.96, -0.856, 14.027], [-5.82, -2.568, 14.356], [-6.468, 3.018, 13.778], [-2.066, -5.84, 14.362], [-5.521, -0.066, 14.394], [-3.166, -3.666, 14.587], [-5.245, -7.138, 14.688], [-7.605, -2.733, 16.42], [-1.227, 0.039, 16.384], [-4.577, -1.261, 16.599], [-3.975, -5.8, 16.302], [-4.254, 1.437, 15.965], [-7.096, 0.083, 16.362], [-5.204, -3.693, 16.483], [-5.103, 3.71, 15.812], [-2.213, -2.166, 16.357], [-3.194, -3.742, 18.132], [-6.448, -5.35, 17.862], [-6.188, 2.245, 17.941], [-7.863, -1.3, 18.453], [-1.788, 1.57, 18.365], [-4.889, 0.277, 18.452], [-5.78, -2.736, 18.908], [-8.695, -3.838, 18.772], [-2.664, -0.937, 18.727], [-4.52, -5.156, 20.23], [-4.129, 2.002, 20.261], [-7.356, 0.596, 20.155], [-3.575, -2.798, 20.476], [-6.846, -4.249, 20.634], [-6.58, 3.001, 20.288], [-4.903, -0.733, 20.69], [-7.959, -2.034, 20.806], [-1.551, 0.762, 20.693], [-3.279, -3.8, 22.785], [-6.064, -5.288, 22.862], [-6.073, 1.871, 22.42], [-5.953, -2.466, 22.728], [-8.688, -4.063, 22.656], [-2.647, -1.128, 22.341], [-7.092, -0.332, 22.606], [-3.831, -6.248, 22.454], [-3.721, 1.066, 22.562]]}}], "notes_on_the_results": {"notes": ["in 1 of its 2 cells the two crystals have mixed, so the interface isn't abrupt: the barrier there is that of the mixed layer found, and not of the contact's own crystal and face, and the interface energy includes the heat of that reaction, as far as this thin cell and short search let it go", "the search could add or remove atoms at the chemical potentials given, as if from a reservoir, and the interface energy includes what that gained; had the two crystals been their only source, with pure elements left over, the same cells would give 1.25 J/m², or less if those elements reacted in turn"]}, "run_times": ["structure search with the learned potential PET-MAD, 2 runs (199 to 200 atoms): 1,203 to 1,235 s each on 16 vCPUs (AMD EPYC).", "r²SCAN relaxation in our DFT code, 2 runs (199 to 200 atoms): 338 to 417 s each on 16 vCPUs (Intel Xeon).", "r²SCAN single point in our DFT code (199 atoms): 856 s on 16 vCPUs (AMD EPYC).", "r²SCAN single point in our DFT code (200 atoms): 381 s on 16 vCPUs (AMD EPYC)."]}